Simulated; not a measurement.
{"formula": "Ti3Ni12Si", "space_group": "P4/mmm", "property": "Bader charges", "method": {"name": "r²SCAN, with Bader's analysis of the density", "program": "our DFT code", "known_error": "In our tests on over 100 crystals, our DFT code's and VASP's mean charges of an element differed by 0.01 e in the median, and by about 0.3 e at most, in perchlorates, where our DFT code's match a calculation with all the electrons."}, "notes": ["Sites are numbered by element in the order of the structure's list, and are given only where an element's atoms differ by 0.05 e or more.", "A Bader charge is not an oxidation state: in a salt it's usually smaller, and in an alloy it also counts how the atoms share the space.", "Our own script averages the atoms' charges, and gives any maximum of the density on a bond between two like atoms of a non-metal or metalloid to those atoms.", "Electrons between the atoms, as in an electride, count as an atom's unless the density has a maximum there."], "values": {"mean_charges_e": {"Ti": 1.46, "Ni": -0.4, "Si": 0.39}, "charges_of_unlike_sites_e": {"Ni1": -0.49, "Ni2": -0.12, "Ni3": -0.48, "Ni4": -0.48, "Ni5": -0.32}, "mean_basin_volumes_Å3": {"Ti": 8.8, "Ni": 11.7, "Si": 11.1}}, "structure": {"cell": {"a": 3.552, "c": 14.117}, "sites": [["Ti", "1a", 0, 0, 0], ["Ti", "2g", 0, 0, 0.2546], ["Ni", "1c", 0.5, 0.5, 0], ["Ni", "1d", 0.5, 0.5, 0.5], ["Ni", "2h", 0.5, 0.5, 0.2545], ["Ni", "4i", 0, 0.5, 0.127], ["Ni", "4i", 0, 0.5, 0.3813], ["Si", "1b", 0, 0, 0.5]], "relaxed_in": "r²SCAN", "starting_structure": "a calculated one from the Alexandria database"}, "ground_state": {"method": "r²SCAN", "program": "our DFT code", "energy_above_hull_meV_per_atom": 6, "magnetic_order": "none"}, "run_times": {"this_property": ["Our DFT code, r²SCAN single point with Bader charges (16 atoms, 1,176 k-points): 33 s on 16 vCPUs (Intel Xeon)."]}}